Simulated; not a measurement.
{"formula": "Mg6HfS8", "space_group": "Fm-3m", "property": "large polarons", "method": {"name": "r²SCAN, by Fröhlich's model and Feynman's solution of it, from the band masses, the Born charges and the vibrations at Γ", "program": "dft", "known_error": "In our tests on six simple semiconductors and halides, the electrons' coupling lay within 20% of the value that follows from measurements in five (listed by Devreese, arXiv:cond-mat/0004497) and was half of it in CuCl (whose measured phonon we took from memory), and holes, edges of d or f bands and compounds of Pb, Bi or Po weren't tested."}, "notes": ["Spin–orbit coupling is left out. Where an edge is made of the levels of Hf, other than s levels, it can change that carrier's mass severalfold, and the other values change with the mass.", "Masses are in electron masses, at the polar phonons' energy from each band edge, and α is the Fröhlich coupling. The model leaves out short-range forces, which can trap a carrier whatever its α.", "Here k is in the reciprocal vectors of the cell that is given.", "The remaining notes are on the crystal's structure and ground state.", "The gap in r²SCAN is typically 20 to 30% too narrow, by our tests."], "structure": {"cell": {"a": 10.428}, "sites": [["Mg", "24d", 0, 0.25, 0.25], ["Hf", "4a", 0, 0, 0], ["S", "8c", 0.25, 0.25, 0.25], ["S", "24e", 0.2441, 0, 0]], "relaxed_in": "r²SCAN", "starting_structure": "a calculated one, made by putting other elements into a structure from the Materials Project or the Crystallography Open Database and relaxing it with the learned potential PET-OMat"}, "values": {"electron_frohlich_coupling": null, "electron_polaron_binding_meV": null, "electron_polaron_mass_m_e": null, "hole_frohlich_coupling": 2.57, "hole_polaron_binding_meV": 123, "hole_polaron_mass_m_e": null, "mean_longitudinal_polar_phonon_meV": 46}, "ground_state": {"method": "r²SCAN", "program": "dft", "energy_above_hull_meV_per_atom": 10, "magnetic_order": "none"}, "notes_on_the_results": {"notes": ["ε∞ is 5.21 and ε₀ is 15.1, and 1/ε∞ − 1/ε₀, as a mean over directions, is 0.126. The longitudinal polar modes that screen most lie at about 48 meV.", "Electrons, at a point near k = (0.56, 0, 0): the conductivity mass is 0.79, and α uses ⟨√m⟩² = 1.1. Summed over the polar modes, α is 2.23, and with a mean phonon of 46 meV the length √(ħ/2mω) is 8.8 Å. The polaron is bound by 106 meV, and its mass is 1.5. With the band's anisotropy, the coupling adds to the polaron's mass, to first order, as α = 3.04 would in a round band. By direction and band, the masses run from about 0.54 to 10 or more, so one mass stands for them only roughly. The conductivity mass and the polaron's mass are unsure, since they depend on how the band is interpolated and averaged between the calculated directions. The band is no ellipsoid, and by a rough estimate its warping could change the polaron's mass by over a fifth. None of these numbers for the electrons counts as a value, since in some directions their band turns back short of the energy at which its mass is fitted, so that the fitted masses jump from one direction to the next.", "Holes, at Γ: the conductivity mass is 1.2, and α uses ⟨√m⟩² = 1.4, over 3 bands. Summed over the polar modes, α is 2.57, and with a mean phonon of 46 meV the length √(ħ/2mω) is 7.6 Å. The polaron is bound by 123 meV, and its mass is 2.0. The bands' mixing, which is left out, would make the polaron heavier. By direction and band, the masses run from about 0.24 to 6.4 or more, so one mass stands for them only roughly. The band is no ellipsoid, and by a rough estimate its warping could change the polaron's mass by over a fifth. So the polaron's mass counts as no value.", "Each band within 0.12 eV of an edge is calculated out to 0.4 Å⁻¹ from it, and interpolated smoothly between the calculated directions. The conductivity mass is from the carriers' mean squared speed in those bands, by Boltzmann's weights. Their kT is set to two fifths of the phonons' energy, so that a parabolic band's current would be carried at that energy.", "For the coupling and the range of masses, a band is taken as a parabola in each direction, which understates α and the polaron's mass where it flattens further out. Where it doesn't reach the phonons' energy, the parabola is fitted where it comes nearest to that, and is rough. In the coupling, a split-off band counts by its Boltzmann factor at 300 K, or is left out if it's over 0.04 eV away and flat in some direction. A polaron's mass is the conductivity mass times the factor that Feynman's whole solution gives for the ellipsoid that best fits its band."]}, "run_times": {"this_property": ["r²SCAN DFPT Γ-point phonons, permittivity and Born charges with their ground state (15 atoms, 4×4×4 k-mesh, further k-points of its own for the field's response): 28 s on 16 vCPUs (AMD EPYC).", "r²SCAN single point with band energies, 3 runs (15 atoms, 3×3×3 k-mesh): from 6 s (bands at 1 k-point) to 16 s (bands at 49 k-points) on 4 vCPUs (AMD EPYC), summing to 35 s.", "Together these used 9.8 vCPU-minutes."]}}